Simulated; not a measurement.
{"molecule": "RuI3", "what": "How ruthenium triiodide ionises, takes up an electron and breaks into ions, in the gas", "formula": "I3Ru", "about": "Each species is calculated as one molecule in vacuum, in its lowest form found. Molecules are chosen to fill series, and some have never been made.", "series": ["The ions of MI3, in the gas", "The ions of RuX3, in the gas", "The ions of RuIₙ, in the gas", "Ions by the loss of I from MI3, in the gas", "Ions by the loss of X from RuX3, in the gas", "Ions by the loss of I from RuIₙ, in the gas"], "method": {"program": "PySCF 2.15.1, with density fitting. Our own code converges most of its orbitals, by direct minimisation, moves the atoms, and does some of its sums in a faster order.", "structures": "Relaxed in ωB97X-D3(BJ) and def2-TZVP (def2-SVP on C and H past 12 atoms), with core potentials beyond Kr, and with diffuse s and p functions for an anion. Differences of its forces gave the harmonic vibrations. Hirshfeld's charges and spins rest on spherical, spin-restricted Hartree–Fock atoms in their ground configurations, with fractional fillings.", "search": "A neutral's shapes, conformers and spins were searched with the learned potential OrbMol-v2, and then with DFT. Each ion was relaxed in its likely spins, first in def2-SVP, from the neutral's structure, from forms that the potential proposed and, with up to 8 atoms, from stretched and bent ones. It's the lowest form that any start reached, even if its bonds changed. Other isomers weren't searched for, and may lie lower. For RuI3⁺, a low form with other bonds that the search had passed over was then tried in ωB97M-V. Whatever its spin, such a further form is given only if, with the shared terms, it's over 0.05 eV below the first in ωB97M-V, and below it in another functional too.", "energies": "Differences of single points on those structures, with all electrons and scalar relativity (X2C), in x2c-TZVPPall with diffuse s, p and d functions (on H, x2c-TZVPall with a diffuse s). Each electronic state is the lowest found in ωB97X-D3(BJ), and the other methods start from it. Open shells are unrestricted, and so is a singlet where that was found to lower it. The main method is ωB97M-V, whose VV10 term is added after convergence, and B2GP-PLYP is a double hybrid. Each species has the spin that is lowest in ωB97M-V, unless all three other functionals put another lower. PBE0, and r²SCAN more so, tend to spread a hole or an extra electron too widely, which makes such ions too stable. An anion counts only if it holds its electron, in ωB97M-V and at its own structure, since the energy of one that doesn't depends on the basis.", "CCSD(T)": "On BHandHLYP's determinant of the same state, in x2c-QZVPPall with diffuse s to f functions (on H, x2c-TZVPPall with diffuse s and p). The empty orbitals are cut to the natural ones with fillings over about 10⁻⁴, and MP2 adds the rest. The valence is correlated, with the outer core of groups 1 to 12 and the filled d shell of groups 13 and 14. It isn't extrapolated to a complete basis.", "shared_terms": "Every method's value includes the same spin–orbit shift, from two-component X2C with Boettger's screening, in a split-valence basis, with 30% exact and 70% non-collinear Slater exchange, whose spin part is scaled where a transition metal's spin would otherwise change. In tests that scaling itself lowered a state by up to 0.14 eV (2% of an ionisation energy), and which states had it isn't recorded. The shift can also miss much of a degenerate level's lowering, which matters most in small radicals of heavy metals. Adiabatic values and thresholds are for 0 K, with the same unscaled zero-point energies. Vertical ones have none. An affinity is positive where the anion lies below the neutral.", "neutrals_whose_search_was_refined_in_PBE0-D3(BJ)_in_dft": ["RuI3", "RuI2"]}, "checks_against_measurements": ["On 24 measured vertical ionisation energies of transition metals' compounds (d⁰ and d¹⁰ halides and oxides, metallocenes and two carbonyls), ωB97M-V is off by a mean of 0.22 eV (2.3%), which passes the limit of 5% that was set beforehand, as do its trends. It had no case like this one, so this counts as unchecked.", "On 23 measured adiabatic ionisation energies of transition metals' compounds (small oxides, carbonyls, Cp compounds and three monofluorides), ωB97M-V is off by a mean of 0.22 eV (2.9%), which passes the limit of 5% that was set beforehand, as do its trends. It had no case like this one, so this counts as unchecked.", "On 36 measured adiabatic electron affinities of transition metals' compounds (mostly oxides and carbonyls, with only two halides), ωB97M-V is off by a mean of 0.20 eV (9.8%), which passes the limit of 12% that was set beforehand, as do its trends. It had no case like this one, so this counts as unchecked.", "On 14 measured vertical detachment energies (two thirds of them of metal halides' closed-shell anions), ωB97M-V is off by a mean of 0.13 eV (2.7%), but that is too few to judge. It gave no value for 1 more. Its mean signed error is -2.0%, and its largest is 0.22 eV. Its differences between related molecules are 17% off, and 5 of the 5 that are clearly not zero have the right sign. The other methods' mean errors are PBE0-D3(BJ) 11.1% on 14, r²SCAN-D4 15.0% on 14, B2GP-PLYP-D3(BJ) 5.4% on 14, CCSD(T) 1.2% on 14.", "On 16 measured thresholds of dissociative ionisation (of halomethanes, three hydrides and three carbonyls), ωB97M-V is off by a mean of 0.25 eV (2.1%), which passes the limit of 3% that was set beforehand, as do its trends. It had no case like this one, so this counts as unchecked.", "Vertical affinities and the other thresholds have no check of their own."], "check_of_the_search": "120 of these molecules, of up to 25 atoms, were drawn at random and calculated again from other starts, with twice the search. Of 63 main-group ones, 59 kept their ionisation energies and adiabatic affinity within 0.05 eV (about 0.5% of an ionisation energy), and in 1 a value changed by over 0.2 eV or only one search found the ion. Of 57 with a transition metal, 54 kept their ionisation energies and adiabatic affinity within 0.05 eV (about 0.5% of an ionisation energy), and in none a value changed by over 0.2 eV or only one search found the ion.", "check_in_a_second_code": "Psi4 1.11 repeated ωB97M-V's single points for 56 small molecules drawn at random, from its own first guess and with no search for the electronic state. Of 99 adiabatic ionisation energies and affinities, 88 agree within 0.02 eV (about 0.2% of an ionisation energy, or 1% of an affinity), and 9 differ by over 0.1 eV. In 8 of those Psi4's total energies are the higher, as they would be if it stopped in a higher state. The median difference is 0.3 meV. ", "doubts": ["ωB97X-D3(BJ)'s bonds from iodine to heavy atoms are often 1 to 2% shorter than PBE0-D3(BJ)'s, and probably too short and stiff. We estimate that this lowers every method's vertical affinity and detachment energy by about 0.05 eV for each iodine, and by up to 0.3 eV (10 to 17%) in SnI4.", "Some of these results are doubtful; see the notes after them."], "ionisation": {"vertical_ionisation_energy": {"eV": {"ωB97M-V": 8.68, "PBE0-D3(BJ)": 8.3, "r²SCAN-D4": 8.12, "B2GP-PLYP-D3(BJ)": 8.09, "CCSD(T)": 8.35}, "agreement": "They agree on its sign, and span 0.59 eV (7% of ωB97M-V's).", "of_which_eV": {"spin–orbit": -0.11}}, "adiabatic_ionisation_energy": {"eV": {"ωB97M-V": 8.71, "PBE0-D3(BJ)": 8.34, "r²SCAN-D4": 8.18, "B2GP-PLYP-D3(BJ)": 8.1, "CCSD(T)": 8.41}, "agreement": "They agree on its sign, and span 0.61 eV (7% of ωB97M-V's).", "of_which_eV": {"zero-point": 0.0, "spin–orbit": -0.1}}, "the_ion's_relaxation_from_the_neutral's_structure_in_ωB97M-V_eV": 0.01, "the_orbital_that_is_emptied_in_ωB97M-V": {"percent_on": {"Ru 4d": 85, "Ru 5s": 8, "I 5p": 6}, "rms_radius_Å": 1.2, "without_that_electron_it_is_a": "quintet"}}, "attachment": {"vertical_electron_affinity": {"eV": {"ωB97M-V": 3.29, "PBE0-D3(BJ)": 3.02, "r²SCAN-D4": 2.81, "B2GP-PLYP-D3(BJ)": 2.93, "CCSD(T)": 3.08}, "agreement": "They agree on its sign, and span 0.48 eV (15% of ωB97M-V's).", "of_which_eV": {"spin–orbit": -0.07}}, "adiabatic_electron_affinity": {"eV": {"ωB97M-V": 3.98, "PBE0-D3(BJ)": 3.64, "r²SCAN-D4": 3.45, "B2GP-PLYP-D3(BJ)": 3.56, "CCSD(T)": 3.75}, "agreement": "They agree on its sign, and span 0.53 eV (13% of ωB97M-V's).", "of_which_eV": {"zero-point": 0.01, "spin–orbit": -0.07}}, "anion's_vertical_detachment_energy": {"eV": {"ωB97M-V": 4.27, "PBE0-D3(BJ)": 3.81, "r²SCAN-D4": 3.58, "B2GP-PLYP-D3(BJ)": 3.8, "CCSD(T)": 3.92}, "agreement": "They agree on its sign, and span 0.69 eV (16% of ωB97M-V's).", "of_which_eV": {"spin–orbit": -0.06}}, "the_ion's_relaxation_from_the_neutral's_structure_in_ωB97M-V_eV": -0.67, "the_extra_electron's_orbital_in_the_relaxed_anion_in_ωB97M-V": {"percent_on": {"Ru 4d": 87, "Ru 5s": 9, "I 5p": 4}, "rms_radius_Å": 1.2, "without_that_electron_it_is_a": "sextet"}}, "breaking": {"a_threshold_is": "The least energy that an electron has to bring, for two parts at rest in their lowest forms. An ion can appear later than that, since no barrier or rate of breaking is calculated, and attachment happens only at the molecule's resonances, which aren't calculated either. A negative threshold means that the step gives out energy. To break a bond into neutrals or an ion pair, an electron usually has to excite the molecule first, which can take several eV more than the energy given. Only the breaks that are listed were calculated, and another, such as one within a ligand or the loss of H2 or HX, may need less.", "breaks": [{"parts": [{"species": "RuI2", "name": "ruthenium diiodide", "spins": {"RuI2": "quintet", "RuI2⁺": "sextet", "RuI2⁻": "quartet"}, "in_ωB97M-V_eV": {"adiabatic ionisation energy": 9.08, "adiabatic electron affinity": 3.15}}, {"species": "I", "name": "iodine atom", "spins": {"I": "doublet", "I⁺": "triplet", "I⁻": "singlet"}, "in_ωB97M-V_eV": {"adiabatic ionisation energy": 10.32, "adiabatic electron affinity": 2.92}}], "thresholds": [{"bond dissociation energy at 0 K": "RuI3 → RuI2 + I", "eV": {"ωB97M-V": 1.35, "PBE0-D3(BJ)": 1.68, "r²SCAN-D4": 1.96, "B2GP-PLYP-D3(BJ)": 1.84, "CCSD(T)": 1.62}, "agreement": "They agree on its sign, and span 0.61 eV (45% of ωB97M-V's).", "of_which_eV": {"zero-point": -0.02, "spin–orbit": -0.24}}, {"dissociative ionisation": "e⁻ + RuI3 → RuI2⁺ + I + 2 e⁻", "eV": {"ωB97M-V": 10.43, "PBE0-D3(BJ)": 10.42, "r²SCAN-D4": 10.46, "B2GP-PLYP-D3(BJ)": 10.43, "CCSD(T)": 10.37}, "agreement": "They agree on its sign, and span 0.09 eV (1% of ωB97M-V's).", "of_which_eV": {"zero-point": -0.02, "spin–orbit": -0.3}, "dissociation_energy_of_RuI3⁺_into_these_in_ωB97M-V_eV": 1.72}, {"dissociative ionisation": "e⁻ + RuI3 → RuI2 + I⁺ + 2 e⁻", "eV": {"ωB97M-V": 11.68, "PBE0-D3(BJ)": 12.04, "r²SCAN-D4": 12.34, "B2GP-PLYP-D3(BJ)": 12.11, "CCSD(T)": 11.88}, "agreement": "They agree on its sign, and span 0.66 eV (6% of ωB97M-V's).", "of_which_eV": {"zero-point": -0.02, "spin–orbit": -0.45}, "dissociation_energy_of_RuI3⁺_into_these_in_ωB97M-V_eV": 2.97}, {"dissociative attachment": "e⁻ + RuI3 → RuI2⁻ + I", "eV": {"ωB97M-V": -1.8, "PBE0-D3(BJ)": -1.12, "r²SCAN-D4": -0.78, "B2GP-PLYP-D3(BJ)": -1.14, "CCSD(T)": -1.35}, "agreement": "They agree on its sign, and span 1.02 eV (57% of ωB97M-V's).", "of_which_eV": {"zero-point": -0.03, "spin–orbit": -0.23}, "dissociation_energy_of_RuI3⁻_into_these_in_ωB97M-V_eV": 2.18}, {"dissociative attachment": "e⁻ + RuI3 → RuI2 + I⁻", "eV": {"ωB97M-V": -1.57, "PBE0-D3(BJ)": -1.29, "r²SCAN-D4": -1.05, "B2GP-PLYP-D3(BJ)": -1.07, "CCSD(T)": -1.31}, "agreement": "They agree on its sign, and span 0.52 eV (33% of ωB97M-V's).", "of_which_eV": {"zero-point": -0.02, "spin–orbit": 0.07}, "dissociation_energy_of_RuI3⁻_into_these_in_ωB97M-V_eV": 2.41}, {"ion pair": "e⁻ + RuI3 → RuI2⁺ + I⁻ + e⁻", "eV": {"ωB97M-V": 7.5, "PBE0-D3(BJ)": 7.45, "r²SCAN-D4": 7.46, "B2GP-PLYP-D3(BJ)": 7.52, "CCSD(T)": 7.43}, "agreement": "They agree on its sign, and span 0.09 eV (1% of ωB97M-V's).", "of_which_eV": {"zero-point": -0.02, "spin–orbit": 0.01}}]}], "notes": ["In ωB97M-V the lowest dissociative ionisation here is e⁻ + RuI3 → RuI2⁺ + I + 2 e⁻, at 10.43 eV. It's the lowest in the other methods too.", "In ωB97M-V the lowest dissociative attachment here is e⁻ + RuI3 → RuI2⁻ + I, at -1.80 eV. Another is lower in PBE0-D3(BJ) and r²SCAN-D4."]}, "structures": [{"species": "RuI3", "spin": "quartet", "⟨S²⟩_in_ωB97M-V": 3.79, "spins_relaxed": ["doublet", "quartet", "sextet"], "electronic_energies_of_other_low_spins_over_this_one_eV": {"sextet": {"ωB97M-V": 0.26, "PBE0-D3(BJ)": 0.15, "r²SCAN-D4": 0.15, "B2GP-PLYP-D3(BJ)": 0.22}, "doublet": {"ωB97M-V": 0.32, "PBE0-D3(BJ)": 0.42, "r²SCAN-D4": 0.49, "B2GP-PLYP-D3(BJ)": 0.28}}, "in_ωB97X-D3(BJ)": {"parts": [{"part": "Ru", "count": 1, "Hirshfeld_charge_e": 0.28, "Hirshfeld_spin": 2.29}, {"part": "I", "count": 2, "distances_Å": {"Ru–I": 2.497}, "Hirshfeld_charge_e": -0.12, "Hirshfeld_spin": 0.24}, {"part": "I", "count": 1, "distances_Å": {"Ru–I": 2.457}, "Hirshfeld_charge_e": -0.04, "Hirshfeld_spin": 0.23}], "angles_degrees": {"I–Ru–I": [105, 150]}, "zero_point_energy_eV": 0.055, "harmonic_wavenumbers_cm⁻¹": "36 48 54 177 267 300", "atoms_Å": "Ru 0.000 0.000 0.000; I 1.318 -0.912 -1.914; I 0.080 2.441 -0.270; I -1.363 -0.383 2.057"}}, {"species": "RuI3⁺", "spin": "quintet", "⟨S²⟩_in_ωB97M-V": 6.04, "spins_relaxed": ["singlet", "triplet", "quintet"], "electronic_energies_of_other_low_spins_over_this_one_eV": {"triplet": {"ωB97M-V": -0.07, "PBE0-D3(BJ)": 0.07, "r²SCAN-D4": 0.07, "B2GP-PLYP-D3(BJ)": 0.07}, "singlet": {"ωB97M-V": 0.2, "PBE0-D3(BJ)": 0.32, "r²SCAN-D4": 0.34, "B2GP-PLYP-D3(BJ)": 0.05, "note": "This is a mixture of spins (⟨S²⟩ is 1.04 in ωB97M-V), so the pure singlet's gap may differ much."}}, "starts_relaxed": {"by the learned potential": 54, "by DFT": 22}, "in_ωB97X-D3(BJ)": {"parts": [{"part": "Ru", "count": 1, "Hirshfeld_charge_e": 0.46, "Hirshfeld_spin": 2.58}, {"part": "I", "count": 2, "distances_Å": {"Ru–I": 2.459}, "Hirshfeld_charge_e": 0.15, "Hirshfeld_spin": 0.46}, {"part": "I", "count": 1, "distances_Å": {"Ru–I": 2.422}, "Hirshfeld_charge_e": 0.24, "Hirshfeld_spin": 0.49}], "angles_degrees": {"I–Ru–I": [107, 146]}, "zero_point_energy_eV": 0.058, "harmonic_wavenumbers_cm⁻¹": "10 38 56 197 301 331", "atoms_Å": "Ru 0.000 0.000 0.000; I -1.529 -1.057 -1.610; I 0.556 -1.686 1.647; I 1.071 2.086 0.739"}}, {"species": "RuI3⁻", "spin": "quintet", "⟨S²⟩_in_ωB97M-V": 6.01, "spins_relaxed": ["singlet", "triplet", "quintet"], "electronic_energies_of_other_low_spins_over_this_one_eV": {"triplet": {"ωB97M-V": 0.48, "PBE0-D3(BJ)": 0.56, "r²SCAN-D4": 0.63, "B2GP-PLYP-D3(BJ)": 0.49}}, "starts_relaxed": {"by the learned potential": 54, "by DFT": 21}, "in_ωB97X-D3(BJ)": {"parts": [{"part": "Ru", "count": 1, "Hirshfeld_charge_e": 0.18, "Hirshfeld_spin": 3.16}, {"part": "I", "count": 3, "distances_Å": {"Ru–I": 2.617}, "Hirshfeld_charge_e": -0.39, "Hirshfeld_spin": 0.28}], "angles_degrees": {"I–Ru–I": [120]}, "zero_point_energy_eV": 0.044, "harmonic_wavenumbers_cm⁻¹": "35 37 55 141 221 221", "atoms_Å": "Ru 0.000 0.000 0.000; I -1.590 -0.576 -1.998; I 0.647 -1.849 1.736; I 0.960 2.423 0.243"}}], "notes_on_the_results": {"doubts": ["ωB97M-V is 0.44 eV from CCSD(T) for e⁻ + RuI3 → RuI2⁻ + I, so the main value is unsure.", "The spin–orbit shift, which is only rough for a transition metal's ions, is 0.45 eV for e⁻ + RuI3 → RuI2 + I⁺ + 2 e⁻ (and over 0.3 eV for 1 more threshold).", "The methods disagree on the spin of RuI3⁺: the triplet is lower in ωB97M-V, by up to 0.07 eV. The relaxed RuI3⁺ is taken as the quintet in every method.", "The methods disagree on the spin of RuI2⁺: the quartet is lower in ωB97M-V, by up to 0.16 eV. The relaxed RuI2⁺ is taken as the sextet in every method."]}, "run_times": ["ωB97X-D3(BJ) relaxations of a neutral species, with its vibrations, and its single points in four functionals and with spin–orbit coupling, and its ions at that structure, its Hartree–Fock orbitals and its dipole in small fields, in PySCF (4 atoms): 2,068 s on 8 vCPUs (AMD EPYC).", "CCSD(T) in a quadruple-zeta basis, in PySCF, 6 runs (4 atoms): 770 to 1,952 s each on 16 vCPUs (AMD EPYC).", "search over the ions' shapes, conformers and spins, with the learned potential OrbMol-v2, 2 runs (3 to 4 atoms): 23 to 27 s each on 4 vCPUs (Intel Xeon).", "ωB97X-D3(BJ) relaxations of a cation, with its vibrations, and its single points in four functionals and with spin–orbit coupling, in PySCF (4 atoms): 2,611 s on 8 vCPUs (AMD EPYC).", "ωB97X-D3(BJ) relaxations of an anion, with its vibrations, and its single points in four functionals and with spin–orbit coupling, in PySCF (4 atoms): 2,207 s on 8 vCPUs (AMD EPYC).", "ωB97X-D3(BJ) relaxations of a cation, with a single point in ωB97M-V, in PySCF (4 atoms): 106 s on 4 vCPUs (AMD EPYC).", "ωB97X-D3(BJ) relaxations of a neutral species, with its vibrations, and its single points in four functionals and with spin–orbit coupling, and its ions at that structure, its Hartree–Fock orbitals and its dipole in small fields, in PySCF, 2 runs (1 to 3 atoms): 43 to 1,109 s each on 4 vCPUs (AMD EPYC).", "CCSD(T) in a quadruple-zeta basis, in PySCF, 6 runs (3 atoms): 264 to 672 s each on 8 vCPUs (AMD EPYC, Intel Xeon).", "ωB97X-D3(BJ) relaxations of a cation, with its vibrations, and its single points in four functionals and with spin–orbit coupling, in PySCF, 2 runs (1 to 3 atoms): 61 to 1,652 s each on 4 vCPUs (AMD EPYC).", "ωB97X-D3(BJ) relaxations of an anion, with its vibrations, and its single points in four functionals and with spin–orbit coupling, in PySCF, 2 runs (1 to 3 atoms): 39 to 792 s each on 4 vCPUs (AMD EPYC).", "CCSD(T) in a quadruple-zeta basis, in PySCF, 3 runs (1 atoms): 11 to 45 s each on 4 vCPUs (AMD EPYC)."]}